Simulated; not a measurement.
{"formula": "La6Co2N", "space_group": "C2/m", "property": "relaxed structure and formation energy", "method": {"name": "r²SCAN+rVV10", "program": "dft", "known_error": "On layered crystals in our tests, it missed measured formation enthalpies by 0.08 eV per atom and volumes by 1.9% on average. Its competing phases and elements may have used any of our builds. Put on one zero, their energies agreed within 0.13 meV per atom in nine of ten, but about one magnetic run in fifty ended in another state."}, "notes": ["A learned potential took the relaxation's first steps, and DFT finished it. No distortion of lower symmetry was looked for, except any that an order of spins or orbitals brings, so the crystal may be unstable against one.", "The hull is built from a list of measured and predicted phases of these elements, in the same method. Most of those were relaxed by a learned potential and then loosely by DFT, which in a few left the potential's cell as it was.", "In our tests the cohesive energies of 22 transition metals missed by 0.4 eV per atom on average, and a compound carries its elements' errors in proportion.", "The states at the Fermi level are averaged over about 0.1 eV.", "A label such as La1 counts that element's sites, in the structure's order.", "Our list of phases has no other structure of this formula, so none was compared."], "caution": "Some of these results are doubtful; see the notes after them.", "structure": {"cell": {"a": 15.426, "b": 3.905, "c": 8.942, "beta": 105.79}, "sites": [["La", "4i", 0.0202, 0, 0.2761], ["La", "4i", 0.2984, 0, 0.366], ["La", "4i", 0.3738, 0, 0.9592], ["Co", "4i", 0.3444, 0, 0.6862], ["N", "2a", 0, 0, 0]], "relaxed_in": "r²SCAN+rVV10", "before_relaxation": {"source": "a calculated one from the Alexandria database", "space_group": "C2/m", "cell": {"a": 15.035, "b": 3.979, "c": 9.274, "beta": 106.23}, "sites": [["La", "4i", 0.0248, 0, 0.271], ["La", "4i", 0.2992, 0, 0.3679], ["La", "4i", 0.374, 0, 0.9666], ["Co", "4i", 0.3404, 0, 0.6833], ["N", "2a", 0, 0, 0]]}}, "values": {"formation_energy_eV_per_atom": -0.295, "energy_above_hull_meV_per_atom": 95, "cohesive_energy_eV_per_atom": 4.76, "band_gap_eV": 0.0, "states_at_fermi_level_per_eV_per_atom": 0.72, "unenhanced_sommerfeld_coefficient_mJ_per_K2_per_mol_of_atoms": 1.7, "density_g_per_cm3": 6.18, "volume_Å3_per_atom": 28.8, "magnetic_order": "ferromagnetic", "kind_of_order_is_decided_in_this_method": false, "net_moment_μB_per_formula_unit": 0.36, "dimensions_of_bonding": 2, "is_polar": false, "nearest_neighbours_Å": {"La–Co": 2.36, "La–N": 2.4}, "neighbours": {"La1": "1 N at 2.40 Å, 2 Co at 2.81 Å and 6 La (2 at 3.58, 2 at 3.67 and 2 at 3.91 Å)", "La2": "3 Co (1 at 2.76 and 2 at 2.88 Å) and 6 La (2 at 3.71, 2 at 3.89 and 2 at 3.91 Å)", "La3": "1 Co at 2.36 Å, 2 N at 2.71 Å and 9 La at 3.58 to 3.91 Å", "Co": "6 La (1 at 2.36 and 5 at 2.76 to 2.88 Å) [octahedron, uneven bonds, angles 82 to 96°]", "N": "6 La (2 at 2.40 and 4 at 2.71 Å, the nearest two 180° apart) [NLa₆ octahedron, uneven bonds]"}, "shortest_distances_of_other_pairs_Å": {"Co–Co": 3.91}, "lowest_mixture_of_other_formulas": [{"formula": "La4Co", "space_group": "I4_1/amd", "share_of_atoms": 0.494, "formation_energy_eV_per_atom": -0.035, "structure_is_from": "Alexandria"}, {"formula": "La4N3", "space_group": "R-3m", "share_of_atoms": 0.259, "formation_energy_eV_per_atom": -1.388, "structure_is_from": "OQMD"}, {"formula": "LaCo", "space_group": "P6_3/mmc", "share_of_atoms": 0.247, "formation_energy_eV_per_atom": -0.054, "structure_is_from": "our own calculations"}], "energy_above_that_mixture_meV_per_atom": 95}, "notes_on_the_results": {"notes": ["The strongest bonds, judged by their lengths, form layers, and the shortest contact between those is La–La at 4.11 Å.", "The formation energy is relative to double hcp La, ferromagnetic fcc Co (lower in r²SCAN+rVV10 than its usual form) and N₂ molecules.", "The magnetic order is undecided, since no order with opposed spins was tried. DFT often gives a metal weak moments that the real one lacks, so this one's may not be real."]}, "run_times": {"relaxation_and_ground_state": ["The learned potential PET-OMat, first guess at the structure, which DFT may not use (9 atoms): 9 s on 4 vCPUs (AMD EPYC).", "r²SCAN+rVV10 single point, 2 runs (9 atoms): 22 s (144 k-points, light settings) and 27 s (36 k-points, spin-polarised) on 4 vCPUs (Intel Xeon).", "r²SCAN+rVV10 single point, 4 runs (9 atoms): from 11 s (144 k-points, spin-polarised, light settings) to 1.7 min (400 k-points, spin-polarised) on 16 vCPUs (Intel Xeon), summing to 2.6 min.", "r²SCAN+rVV10 relaxation, 3 runs (9 atoms): from 54 s (160 k-points, 9 steps) to 4.5 min (144 k-points, spin-polarised, 19 steps) on 16 vCPUs (Intel Xeon), summing to 8.6 min.", "r²SCAN+rVV10 single point with band energies (9 atoms, 400 k-points, bands at 277 k-points, spin-polarised): 2.0 min on 16 vCPUs (Intel Xeon).", "Together these used 3.6 vCPU-hours."]}}